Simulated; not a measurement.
{"formula": "BaNi4Si4", "space_group": "I4/m", "property": "relaxed structure and formation energy", "method": {"name": "r²SCAN", "program": "dft", "known_error": "On alloys and other crystals with few anions or none in our tests, it missed measured formation enthalpies by 0.05 eV per atom and volumes by 1.5% on average. Its competing phases and elements may have used any of our builds. Put on one zero, their energies agreed within 0.13 meV per atom in nine of ten, but about one magnetic run in fifty ended in another state."}, "notes": ["A learned potential took the relaxation's first steps, and DFT finished it. No distortion of lower symmetry was looked for, except any that an order of spins or orbitals brings, so the crystal may be unstable against one.", "The hull is built from a list of measured and predicted phases of these elements, in the same method. Most of those were relaxed by a learned potential and then loosely by DFT, which in a few left the potential's cell as it was.", "In our tests the cohesive energies of 22 transition metals missed by 0.4 eV per atom on average, and a compound carries its elements' errors in proportion.", "The states at the Fermi level are averaged over about 0.1 eV.", "The formation energy is relative to bcc Ba, ferromagnetic fcc Ni and diamond Si.", "Our list of phases has no other structure of this formula, so none was compared."], "structure": {"cell": {"a": 8.178, "c": 4.088}, "sites": [["Ba", "2a", 0, 0, 0], ["Ni", "8h", 0.1304, 0.4041, 0], ["Si", "8h", 0.2121, 0.6647, 0]], "relaxed_in": "r²SCAN", "before_relaxation": {"source": "a calculated one from the Alexandria database", "space_group": "I4/m", "cell": {"a": 8.225, "c": 4.138}, "sites": [["Ba", "2a", 0, 0, 0], ["Ni", "8h", 0.129, 0.4025, 0], ["Si", "8h", 0.2121, 0.6637, 0]]}}, "values": {"formation_energy_eV_per_atom": -0.471, "energy_above_hull_meV_per_atom": 70, "cohesive_energy_eV_per_atom": 4.84, "band_gap_eV": 0.0, "states_at_fermi_level_per_eV_per_atom": 0.48, "unenhanced_sommerfeld_coefficient_mJ_per_K2_per_mol_of_atoms": 1.14, "density_g_per_cm3": 5.88, "volume_Å3_per_atom": 15.19, "magnetic_order": "none", "dimensions_of_bonding": 3, "is_polar": false, "nearest_neighbours_Å": {"Ni–Si": 2.23, "Ba–Si": 3.24}, "neighbours": {"Ba": "12 Si (4 at 3.24 and 8 at 3.40 Å), 12 Ni (4 at 3.47 and 8 at 3.73 Å) and 2 Ba at 4.09 Å", "Ni": "5 Si (4 at 2.23 to 2.30 and 1 at 2.86 Å), 5 Ni (1 at 2.65 and 4 at 2.77 Å) and 1 Ba at 3.47 Å", "Si": "5 Ni (4 at 2.23 to 2.30 and 1 at 2.86 Å), 2 Si at 2.55 Å and 3 Ba (1 at 3.24 and 2 at 3.40 Å)"}, "lowest_mixture_of_other_formulas": [{"formula": "BaNi2Si2", "space_group": "Cmcm", "share_of_atoms": 0.556, "formation_energy_eV_per_atom": -0.594, "structure_is_from": "the Materials Project"}, {"formula": "NiSi", "space_group": "Pnma", "share_of_atoms": 0.444, "formation_energy_eV_per_atom": -0.475, "structure_is_from": "the Materials Project"}], "energy_above_that_mixture_meV_per_atom": 70}, "notes_on_the_results": {"notes": ["No lower state came from starting with parallel or opposed spins."]}, "run_times": {"relaxation_and_ground_state": ["The learned potential PET-OMat, first guess at the structure, which DFT may not use (9 atoms): 11 s on 4 vCPUs (AMD EPYC).", "r²SCAN single point, 6 runs (9 atoms): from 10 s (81 k-points, spin-polarised) to 31 s (320 k-points, spin-polarised, light settings) on 4 vCPUs (Intel Xeon), summing to 2.0 min.", "r²SCAN single point, 5 runs (spin-polarised, light settings): from 11 s (18 atoms, 160 k-points) to 26 s (9 atoms, 320 k-points) on 16 vCPUs (Intel Xeon), summing to 90 s.", "r²SCAN relaxation (9 atoms, 320 k-points, 6 steps): 11 s on 16 vCPUs (Intel Xeon).", "r²SCAN single point with band energies (9 atoms, 320 k-points, bands at 214 k-points): 11 s on 16 vCPUs (AMD EPYC).", "Together these used 39 vCPU-minutes."]}}